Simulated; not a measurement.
{"formula": "Ag4Cl5", "space_group": "P-1", "property": "optical response and colour of a metal", "method": {"name": "r²SCAN+rVV10", "program": "dft", "known_error": "In our tests on 21 metals, its reflectance near 633 nm missed the measured one by 4 percentage points in the median, but by 19 to 28 in copper, TiN and AuAl₂, and in an earlier test by 38 in VN."}, "notes": ["The spectrum is that of independent particles, without local fields or spin–orbit coupling. The free electrons' damping isn't calculated, but taken as 0.1 eV. The transitions between bands are smeared by 0.1 eV, and their lifetimes, which would smooth peaks and dips, are left out.", "A reflectance is a flat surface's at normal incidence, and the colour is that of its mirror reflection in daylight. They and ε are means over polarisations. The film is free-standing and has that mean ε, and the sunlight is AM1.5G. The sphere is far smaller than the wavelength, and a value for a range is a mean over photon energy. The dip is the lowest clear local minimum from 390 to 750 nm, and its place is only rough.", "r²SCAN+rVV10 puts the filled d bands of Ag too high, so any transitions from them begin too low, in a true metal by some tenths of an eV.", "The lowest plasmon is taken as the first energy at which ε₁ rises through zero with an ε₂ under 2, or under 5 if that zero is sharp. The strongest peak of energy loss can lie far higher."], "caution": "The crystal's structure or ground state is in some doubt; see the notes after the results.", "values": {"unscreened_plasma_energy_of_free_electrons_eV": 1.83, "least_unscreened_plasma_energy_over_polarisations_eV": 0.79, "polarisation_of_plasmon_and_onset": "in the direction in which the crystal conducts best", "lowest_plasmon_eV": 1.54, "interband_onset_eV": null, "width_of_clear_window_above_plasmon_eV": 0.0, "reflectance_percent": {"450 nm": 9, "550 nm": 8, "633 nm": 7, "650 nm": 7}, "permittivity_at_633_nm": {"ε1": 2.4, "ε2": 0.86}, "dip_in_reflectance": {"wavelength_nm": 630, "reflectance_percent": 7}, "interband_ε2": {"0.5 eV": 9.5, "0.75 eV": 3.2, "1 eV": 3.5, "1.25 eV": 2.3, "1.5 eV": 1.6, "2 eV": 0.78, "3 eV": 0.22, "5 eV": 2.7}, "colour_CIELAB": {"L*": 33, "a*": 0, "b*": -6, "C*": 6}, "sunlight_absorbed_by_an_opaque_piece_percent": 81, "daylight_through_a_10_nm_film_percent": 92, "width_of_hyperbolic_range_eV": 0.22, "absorption_of_a_small_sphere_in_water_um2_per_um3": {"400 to 700 nm": 3.7, "700 to 1350 nm": 15}, "mean_interband_ε2_from_800_to_2500_nm": 3.3}, "structure": {"cell": {"a": 3.87, "b": 6.123, "c": 8.535, "alpha": 101.35, "beta": 88.17, "gamma": 101.33}, "sites": [["Ag", "2i", 0.1762, 0.2451, 0.5998], ["Ag", "2i", 0.3699, 0.7111, 0.8934], ["Cl", "1a", 0, 0, 0], ["Cl", "2i", 0.3127, 0.7856, 0.6083], ["Cl", "2i", 0.3008, 0.6209, 0.1881]], "relaxed_in": "r²SCAN+rVV10", "starting_structure": "a calculated one from the Alexandria database"}, "ground_state": {"method": "r²SCAN+rVV10", "program": "dft", "energy_above_hull_meV_per_atom": 26, "magnetic_order": "none"}, "notes_on_the_results": {"notes": ["The free electrons' plasma energy is 1.83 eV (2.4 at 21° from c, 1.9 at 26° from a and 0.8 at 33° from b). The plasmon is given for light polarised in the direction in which the crystal conducts best. With the transitions between bands, the lowest plasmon lies at 1.54 eV, where that polarisation's ε₁ rises through zero and ε₂, with the free electrons' part, is 1.8.", "For light polarised in the direction in which the crystal conducts best, the ε₂ of the transitions between bands is already over 1 at 0.3 eV, the lowest energy that is looked at, so no onset is given. But it falls under 1 higher up. Counting only energies below 5 eV, it stays there longest from 2.35 eV, and that stretch ends at 4.09 eV. It is over 1 at the plasmon, so no clear window, in which it would stay under 1, opens there.", "At 633 nm, depending on the polarisation, the reflectance runs from 3 to 10%, a contrast of 7 points.", "Between 0.5 and 5 eV, a small sphere of it in water absorbs with its most prominent peak at 1.35 eV, where its cross-section for each volume is 21 μm² per μm³ and ε is −2.4 + 2.5i for the polarisation that absorbs most. The sphere's plasmon needs ε₁ near −3.5 and a small ε₂.", "From 0.69 eV to 0.91 eV the crystal is hyperbolic: ε₁ is negative for one polarisation and positive for another, and in both larger in size than ε₂. The loss matters least at 0.76 eV, where ε is −9.1 + 4.5i at 35° from c and 2.5 + 1.8i at 30° from b. Its lower end is set by the positive ε₁, and just beyond it ε is 1.4 + 1.6i at 34° from b. Its upper end is set by the negative ε₁, and just beyond it ε is −5.8 + 5.8i at 44° from c.", "The remaining notes are on the crystal's structure and ground state.", "The crystal's relaxation moved far from the starting structure.", "By the formula's charges, there are holes on its Ag or its anions, which r²SCAN+rVV10 may spread too far. So the real crystal may have moments or a gap, as most other salts with such holes do in our calculations."]}, "run_times": {"this_property": ["r²SCAN+rVV10 single point with independent-particle optics (9 atoms, 336 k-points, 168-point k-mesh for the optics, 112 bands, k·p interpolation between the k-points): 36 s on 16 vCPUs (AMD EPYC)."]}}